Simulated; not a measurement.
{"formula": "Zr3Al", "space_group": "Pm-3m", "property": "relaxed structure and ground state", "method": {"name": "HSEsol", "program": "dft", "in_general": "The crystal is relaxed with density functional theory in a plane-wave PAW code, using HSEsol, a hybrid of PBEsol with a quarter of exact exchange at short range, with spin. DFT starts from a learned potential's guess (PET-MAD or PET-OMat) where that lies near the starting structure, and from the starting structure too where the guess goes far. A few collinear magnetic orders are tried wherever a moment survives, and the relaxation keeps the starting symmetry unless such an order lowers it. All this is at 0 K, for perfectly ordered crystals, without zero-point energy, spin–orbit coupling, a Hubbard U or long-range dispersion forces. Here r²SCAN relaxes each crystal first and searches its magnetic orders. HSEsol then relaxes it again on a coarser k-mesh, and its energy is corrected to the usual mesh by the change that r²SCAN shows between the two. In HSE06, where we tested it, that leaves an error of about 2 meV per atom in an insulator, and up to 20 in a metal. Where both functionals give a crystal no moments and a gap of over 0.15 eV, and r²SCAN shows that the coarser mesh displaces its structure, that is corrected in the same way.", "caveats": ["HSEsol keeps HSE06's screening length, which HSE06's authors chose partly by its agreement with 13 solids' measured band gaps."]}, "notes": ["HSEsol began from r²SCAN's result, and ran on a coarser k-mesh. Its energy is corrected to the usual mesh by the change that r²SCAN shows between the two, which in a metal leaves it uncertain by 5 to 20 meV per atom."], "values": {"volume_Å3_per_atom": 20.35, "density_g_per_cm3": 6.13, "formation_energy_eV_per_atom": -0.3, "band_gap_eV": 0.0, "magnetic_order": "none"}, "structure": {"cell": {"a": 4.334}, "sites": [["Zr", "3c", 0, 0.5, 0.5], ["Al", "1a", 0, 0, 0]], "relaxed_in": "HSEsol", "starting_structure": "a calculated one from the Materials Project", "before_relaxation": {"space_group": "Pm-3m", "cell": {"a": 4.377}, "sites": [["Zr", "3c", 0, 0.5, 0.5], ["Al", "1a", 0, 0, 0]]}}, "notes_on_the_results": {"notes": ["Relaxed Zr₃Al: space group Pm-3m, 4 atoms in the primitive cell, 20.35 Å³ per atom, 6.13 g/cm³", "Neighbours: Zr has 8 Zr at 3.06 Å and 4 Al at 3.06 Å [cuboctahedron]. Al has 12 Zr at 3.06 Å [cuboctahedron].", "Formation energy: −0.300 eV per atom, from ω-Zr (space group P6/mmm; HSEsol puts this form 12 meV per atom lower than hcp Zr) and fcc Al (space group Fm-3m).", "Magnetism: no moments. No lower state with moments came from a search in r²SCAN.", "r²SCAN had relaxed the crystal to 20.96 Å³ per atom.", "Band gap (HSEsol): none, so it is a metal."]}, "run_times": {"this_calculation": ["r²SCAN single point, 12 runs: from 4 s (4 atoms, 500 k-points, light settings) to 20 s (8 atoms, 216 k-points, spin-polarised, light settings) on 4 vCPUs, summing to 97 s.", "r²SCAN relaxation, 2 runs (4 atoms): 5 s (500 k-points, 5 steps) and 8 s (2,916 k-points, 4 steps) on 4 vCPUs (AMD EPYC).", "HSEsol relaxation (4 atoms, 256 k-points, 5 steps): 52 s on 16 vCPUs (AMD EPYC).", "Together these used 21 vCPU-minutes."]}}